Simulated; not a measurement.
{"material": "amorphous SiO₂/largely crystalline HfO₂ with an oxide layer of 50% Sm and 50% V", "family": "dipole layers between amorphous silica and largely crystalline hafnia", "design": {"dopant": "Sm", "codopant": "V", "share": 50}, "added_cations_1e14_per_cm2": {"Sm": 3.63, "V": 3.63}, "method": "Learned potentials made this structure. NEP89 quenched the two films, and PET-MAD relaxed them, and then, with every mass set to 25 u, melted the middle of the stack at 5000 K, held it at 3200 K for 4.5 ps, cooled it to 1400 K in 9 ps and then to 100 K, and relaxed it. r²SCAN in our DFT code at 500 eV (PAW, Γ point, dipole correction) then relaxed it for up to 12 steps, towards 0.12 eV/Å. Atoms tagged 0 stayed where the potentials put them, and those tagged 2 moved as one body. The undoped stacks' and crystalline oxides' values were calculated beforehand in our DFT code, with the same PAW files. A threshold shift is the vacuum step of a blank, which is the same stack with a layer of HfO₂, less this stack's. The learned potential is poor for open 4f shells, so it melted Y in place of Sm, and only the DFT relaxation tells the two apart. There Sm is trivalent, with its 4f electrons held in the core, so their levels are left out of the gap.", "check_against_measurements": "This method missed its check: for six elements, differences between mean shifts were 0.32 V off, where 0.25 was allowed and predicting no change gives 0.44. That supports a large change's direction, and not its size. The other quantities are unchecked. No measured shift was compared for Sm. No measured shift was compared for V.", "limits": "There is no silicon channel, gate metal or fixed charge, and the layer was put at the interface by hand. The potentials have no explicit long-range electrostatics. PET-MAD's energies favour large dipoles more than r²SCAN's do, so it probably exaggerates differences between layers. The slab's free faces can set its gap. The melt's height is fixed by an assumed volume for each oxide, which the added thickness mostly repeats.", "note": "This is one small glass. Its step scatters from glass to glass by 0.6 to 1.2 V, depending on the layer, so only the mean of many is a prediction. A state's shares are as our DFT code divides it among the atoms, and another division would give other shares.", "caution": "Some of these results are doubtful; see the notes after them.", "zero_of_the_shifts": "The blank only adds HfO₂ to HfO₂, which should shift nothing, yet its vacuum step lies 0.26 ± 0.05 V from that of the stack with no layer, for an unknown cause. So the zero of these shifts is unsure by about that much, and those from the blank were mostly more negative than the measured ones. This layer's mean shift is negative from the blank and positive from the stack with no layer, so the calculation doesn't show which way it moves a threshold.", "threshold_shift_of_all_cells_V": {"mean": -0.241, "standard_error": 0.066, "cells": 127, "mean_from_the_stack_with_no_layer": 0.026}, "r2SCAN": {"vacuum_step_hafnia_less_silica_eV": -1.539, "slab_gap_eV": 2.037, "highest_filled_state_shares": {"O": 0.94, "Si": 0.04, "Hf": 0.0, "V": 0.01, "Sm": 0.01}, "lowest_empty_state_shares": {"O": 0.26, "Si": 0.0, "Hf": 0.03, "V": 0.71, "Sm": 0.0}, "threshold_shift_V": -0.464, "largest_force_left_eV_per_angstrom": 0.07, "dopants": {"Sm": {"effective_coordination_number": 6.31, "oxygen_bond_angstrom": 2.366, "share_of_its_oxygens_on_Si": 0.27, "share_of_its_oxygens_on_Hf": 0.65}, "V": {"effective_coordination_number": 3.91, "oxygen_bond_angstrom": 1.719, "share_of_its_oxygens_on_Si": 0.12, "share_of_its_oxygens_on_Hf": 0.65}}, "Si_O_Si_bridges": 43, "oxygens_on_one_Si": 10, "O_O_bonds": 0}, "structure_from_the_learned_potentials": {"cell_angstrom": [10.5, 10.5, 30.0], "elements": "O O Si O Si Si Si O O O O Si O O O O O O O Si O Si O Si O Si Si O O Si O Si O O O O O Si O O Si O Si Si O O Si O O O O Si Si O O O Si O Si O O O O O O O O Si O Si Si O Hf O O Hf O Hf O O Hf O Hf O O O O O Hf Hf O O Hf O O O O Hf O O Hf O O O O O O O Hf Hf O O O O Hf O Hf O Hf Hf O O Hf Hf Hf O O Hf O O Hf O Hf O O O O Hf O Hf O O O O O V O O O O O O V O O V V Sm O O Sm O Sm O O O O Sm", "tags": "011100011011011010010101011011011011110001000101111110110001100010011101221111111222212112211211212112111122122121222221122211212222211122112121111111111111111111111111", "positions_angstrom": [[1.367, 3.552, 9.051], [0.485, 4.555, 11.469], [6.888, 4.879, 9.534], [4.83, 5.508, 12.599], [2.68, 0.043, 7.256], [1.785, 3.06, 7.554], [7.221, 2.867, 5.94], [4.646, 10.268, 12.658], [9.5, 0.808, 9.933], [1.906, 1.447, 7.488], [6.977, 1.083, 10.844], [4.39, 8.734, 12.139], [5.672, 4.278, 8.643], [5.695, 7.354, 15.081], [5.801, 8.001, 11.967], [3.459, 10.0, 8.602], [3.426, 3.372, 13.307], [0.466, 3.497, 6.629], [2.461, 7.602, 8.581], [2.047, 2.453, 13.097], [6.526, 1.433, 5.538], [4.239, 7.956, 14.891], [8.234, 2.994, 7.292], [8.036, 0.053, 10.206], [9.153, 5.465, 6.562], [6.101, 6.401, 11.958], [8.033, 3.436, 14.124], [6.089, 9.77, 6.772], [9.762, 0.429, 13.664], [5.157, 0.168, 14.15], [8.081, 5.749, 8.88], [10.284, 9.985, 10.578], [1.798, 2.329, 11.486], [5.876, 3.805, 6.152], [1.926, 0.967, 13.742], [1.075, 7.709, 17.229], [6.064, 5.931, 10.422], [1.652, 3.737, 10.64], [10.291, 7.312, 7.875], [7.688, 7.738, 7.35], [4.943, 3.433, 7.463], [8.819, 9.371, 11.079], [8.811, 6.591, 7.683], [9.366, 3.856, 6.409], [3.839, 0.305, 6.108], [3.618, 8.577, 10.74], [5.399, 0.698, 6.504], [3.142, 4.398, 10.862], [4.981, 7.689, 17.838], [5.389, 3.043, 11.645], [3.621, 8.0, 13.369], [0.2, 4.672, 13.104], [6.944, 2.597, 11.435], [5.242, 8.067, 8.562], [7.564, 3.674, 10.396], [0.891, 3.347, 13.771], [3.756, 8.474, 9.134], [8.5, 3.417, 5.02], [6.584, 8.789, 7.94], [4.608, 1.529, 14.789], [0.865, 6.02, 13.65], [1.533, 9.385, 6.959], [3.312, 3.668, 7.253], [7.314, 9.8, 8.988], [6.763, 0.1, 14.214], [0.505, 9.265, 9.352], [5.182, 1.82, 7.695], [0.762, 10.34, 13.397], [7.812, 2.514, 12.804], [4.236, 4.114, 12.04], [1.046, 8.33, 8.138], [0.838, 10.056, 11.799], [8.416, 9.648, 23.446], [4.918, 0.583, 24.973], [4.838, 4.179, 21.254], [8.571, 3.525, 17.432], [6.312, 6.464, 19.952], [6.253, 5.72, 18.089], [5.301, 2.183, 17.159], [7.566, 7.405, 17.491], [10.159, 8.816, 20.594], [10.163, 5.516, 23.164], [1.411, 4.396, 23.45], [3.166, 0.26, 23.161], [3.164, 5.507, 23.155], [3.349, 6.512, 20.593], [10.166, 0.265, 23.153], [2.761, 1.799, 20.355], [1.03, 7.282, 15.173], [6.666, 6.983, 24.546], [1.414, 0.582, 24.974], [2.379, 4.248, 18.826], [2.943, 3.646, 20.744], [1.411, 3.024, 24.924], [1.232, 4.504, 21.305], [9.679, 6.779, 15.849], [4.91, 3.025, 24.928], [9.774, 7.114, 17.852], [3.163, 2.981, 22.968], [8.462, 8.478, 13.996], [6.947, 8.075, 20.895], [8.413, 5.835, 24.98], [2.971, 8.626, 19.323], [0.337, 0.147, 19.726], [6.618, 4.173, 14.4], [4.55, 5.143, 17.298], [10.164, 8.238, 22.967], [6.664, 8.237, 22.963], [9.976, 5.461, 20.616], [10.165, 6.986, 24.552], [4.915, 5.834, 24.969], [0.5, 7.023, 19.747], [10.166, 2.989, 22.966], [8.443, 4.279, 21.307], [3.166, 6.98, 24.543], [3.165, 8.233, 22.959], [10.166, 1.732, 24.548], [6.666, 0.264, 23.156], [6.666, 1.73, 24.551], [3.703, 0.864, 16.65], [9.494, 5.141, 18.64], [8.416, 0.582, 24.974], [1.415, 9.647, 23.445], [3.165, 1.73, 24.552], [6.652, 3.472, 20.806], [6.64, 9.414, 19.291], [8.414, 8.277, 24.919], [2.33, 0.091, 19.481], [4.914, 8.275, 24.917], [8.417, 3.024, 24.921], [4.914, 4.392, 23.449], [6.666, 5.512, 23.158], [8.415, 4.399, 23.451], [1.685, 9.24, 21.294], [2.796, 2.752, 16.405], [6.257, 1.65, 20.358], [1.417, 8.276, 24.918], [4.916, 9.646, 23.445], [6.301, 10.06, 16.866], [6.267, 1.029, 18.504], [1.417, 5.834, 24.975], [9.413, 8.886, 18.677], [6.66, 2.985, 22.97], [8.947, 9.986, 16.059], [4.245, 0.31, 18.479], [3.294, 8.098, 20.978], [4.873, 8.828, 21.263], [4.29, 9.646, 15.234], [7.472, 5.016, 16.643], [1.474, 5.144, 16.547], [1.867, 0.407, 17.497], [3.071, 7.251, 15.75], [8.447, 10.026, 14.468], [0.129, 2.86, 17.501], [8.202, 1.633, 18.109], [1.651, 3.7, 17.318], [6.362, 8.65, 17.753], [4.875, 3.702, 15.579], [8.766, 7.066, 20.889], [6.94, 3.907, 18.854], [2.879, 6.678, 18.03], [7.462, 6.163, 12.679], [7.697, 6.439, 14.752], [1.008, 9.068, 14.345], [9.178, 4.573, 13.706], [8.54, 2.783, 15.524], [8.408, 9.525, 21.345], [10.047, 0.4, 17.717]]}, "structure_after_r2SCAN": {"cell_angstrom": [10.5, 10.5, 30.0], "elements": "O O Si O Si Si Si O O O O Si O O O O O O O Si O Si O Si O Si Si O O Si O Si O O O O O Si O O Si O Si Si O O Si O O O O Si Si O O O Si O Si O O O O O O O O Si O Si Si O Hf O O Hf O Hf O O Hf O Hf O O O O O Hf Hf O O Hf O O O O Hf O O Hf O O O O O O O Hf Hf O O O O Hf O Hf O Hf Hf O O Hf Hf Hf O O Hf O O Hf O Hf O O O O Hf O Hf O O O O O V O O O O O O V O O V V Sm O O Sm O Sm O O O O Sm", "tags": "011100011011011010010101011011011011110001000101111110110001100010011101221111111222212112211211212112111122122121222221122211212222211122112121111111111111111111111111", "positions_angstrom": [[1.367, 3.552, 9.051], [0.553, 4.567, 11.462], [6.885, 4.884, 9.533], [4.857, 5.481, 12.601], [2.68, 0.043, 7.256], [1.785, 3.06, 7.554], [7.221, 2.867, 5.94], [4.609, 10.258, 12.65], [9.508, 0.806, 9.93], [1.906, 1.447, 7.488], [6.989, 1.08, 10.832], [4.374, 8.718, 12.14], [5.672, 4.278, 8.643], [5.647, 7.316, 15.077], [5.788, 7.986, 11.99], [3.459, 10.0, 8.602], [3.45, 3.345, 13.286], [0.466, 3.497, 6.629], [2.461, 7.602, 8.581], [2.072, 2.436, 13.079], [6.526, 1.433, 5.538], [4.206, 7.957, 14.887], [8.234, 2.994, 7.292], [8.045, 0.052, 10.196], [9.153, 5.465, 6.562], [6.104, 6.391, 11.928], [8.121, 3.412, 14.086], [6.089, 9.77, 6.772], [9.799, 0.457, 13.756], [5.134, 0.156, 14.138], [8.081, 5.749, 8.88], [10.282, 9.981, 10.578], [1.809, 2.312, 11.472], [5.876, 3.805, 6.152], [1.951, 0.958, 13.738], [1.029, 7.826, 17.217], [6.026, 5.934, 10.392], [1.689, 3.722, 10.63], [10.291, 7.312, 7.875], [7.688, 7.738, 7.35], [4.943, 3.433, 7.463], [8.817, 9.372, 11.074], [8.811, 6.591, 7.683], [9.366, 3.856, 6.409], [3.839, 0.305, 6.108], [3.617, 8.564, 10.737], [5.399, 0.698, 6.504], [3.195, 4.349, 10.838], [4.999, 7.76, 17.865], [5.432, 3.015, 11.676], [3.597, 7.981, 13.363], [0.264, 4.676, 13.09], [6.986, 2.588, 11.433], [5.242, 8.067, 8.562], [7.569, 3.686, 10.398], [0.935, 3.345, 13.764], [3.756, 8.474, 9.134], [8.5, 3.417, 5.02], [6.584, 8.789, 7.94], [4.647, 1.529, 14.802], [0.911, 6.023, 13.655], [1.533, 9.385, 6.959], [3.312, 3.668, 7.253], [7.314, 9.8, 8.988], [6.741, 0.034, 14.168], [0.505, 9.265, 9.352], [5.182, 1.82, 7.695], [0.776, 10.342, 13.41], [7.891, 2.467, 12.78], [4.273, 4.085, 12.034], [1.046, 8.33, 8.138], [0.817, 10.058, 11.813], [8.423, 9.726, 23.468], [4.925, 0.661, 24.995], [4.848, 4.243, 21.265], [8.571, 3.556, 17.436], [6.333, 6.556, 19.969], [6.272, 5.765, 18.122], [5.35, 2.234, 17.186], [7.561, 7.415, 17.444], [10.165, 8.89, 20.584], [10.17, 5.594, 23.186], [1.418, 4.474, 23.472], [3.173, 0.338, 23.183], [3.171, 5.585, 23.177], [3.338, 6.61, 20.657], [10.173, 0.343, 23.175], [2.739, 1.876, 20.397], [1.039, 7.282, 15.183], [6.673, 7.061, 24.568], [1.421, 0.66, 24.996], [2.374, 4.279, 18.848], [2.946, 3.714, 20.782], [1.418, 3.102, 24.946], [1.24, 4.584, 21.328], [9.703, 6.751, 15.861], [4.918, 3.103, 24.95], [9.759, 7.162, 17.852], [3.17, 3.059, 22.99], [8.546, 8.489, 13.851], [6.965, 8.157, 20.918], [8.42, 5.913, 25.002], [3.005, 8.729, 19.369], [0.347, 0.174, 19.679], [6.717, 4.168, 14.314], [4.556, 5.198, 17.393], [10.171, 8.316, 22.989], [6.672, 8.315, 22.985], [9.979, 5.521, 20.624], [10.172, 7.064, 24.574], [4.922, 5.912, 24.991], [0.518, 7.078, 19.737], [10.173, 3.067, 22.988], [8.455, 4.358, 21.331], [3.173, 7.058, 24.565], [3.172, 8.311, 22.981], [10.173, 1.81, 24.57], [6.674, 0.342, 23.178], [6.673, 1.808, 24.573], [3.78, 0.901, 16.676], [9.481, 5.191, 18.646], [8.423, 0.66, 24.996], [1.422, 9.725, 23.467], [3.172, 1.808, 24.574], [6.666, 3.533, 20.844], [6.668, 9.466, 19.276], [8.421, 8.355, 24.942], [2.346, 0.184, 19.483], [4.921, 8.353, 24.939], [8.424, 3.102, 24.944], [4.921, 4.47, 23.471], [6.673, 5.59, 23.18], [8.422, 4.477, 23.474], [1.694, 9.321, 21.318], [2.826, 2.786, 16.437], [6.3, 1.708, 20.391], [1.424, 8.354, 24.94], [4.923, 9.724, 23.467], [6.202, 10.122, 16.871], [6.289, 1.074, 18.547], [1.424, 5.912, 24.997], [9.364, 8.916, 18.694], [6.667, 3.063, 22.993], [8.794, 9.842, 16.036], [4.268, 0.412, 18.547], [3.309, 8.205, 21.023], [4.894, 8.936, 21.295], [4.281, 9.635, 15.218], [7.37, 4.959, 16.632], [1.486, 5.186, 16.547], [1.94, 0.47, 17.491], [3.054, 7.264, 15.77], [8.433, 10.0, 14.413], [0.15, 2.925, 17.508], [8.209, 1.67, 18.078], [1.676, 3.739, 17.323], [6.376, 8.7, 17.737], [4.94, 3.813, 15.572], [8.789, 7.139, 20.9], [6.974, 3.967, 18.903], [2.836, 6.72, 18.13], [7.498, 6.142, 12.573], [7.716, 6.436, 14.713], [1.018, 9.068, 14.352], [9.236, 4.562, 13.653], [8.606, 2.798, 15.514], [8.422, 9.6, 21.357], [10.084, 0.39, 17.588]]}, "notes_on_the_results": {"known_limit": "Where our DFT code holds a lanthanide's 4f shell in the core, it uses pslibrary's PAW files with an added f projector. That projector was set by agreement with VASP, so a repeat in VASP isn't wholly independent. "}, "run_times": ["melt and quench of 2 cells with the learned potential PET-MAD, 64 runs (168 atoms): 2,203 to 5,305 s each on 4 vCPUs (AMD EPYC, Intel Xeon).", "r²SCAN relaxation in our DFT code, 128 runs (168 atoms): 153 to 782 s each on 16 vCPUs (AMD EPYC, Intel Xeon).", "HSE06 single point in our DFT code, 4 runs (168 atoms): 536 to 917 s each on 16 vCPUs (AMD EPYC)."]}